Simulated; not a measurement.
{"material": "amorphous SiO₂/largely crystalline HfO₂ with an oxide layer of 50% Be and 50% La, at 3.6×10¹⁴ cations/cm²", "family": "thinner and thicker dipole layers between amorphous silica and largely crystalline hafnia", "design": {"dopant": "La", "codopant": "Be", "share": 50, "cations": 4}, "added_cations_1e14_per_cm2": {"Be": 1.81, "La": 1.81}, "method": "Learned potentials made this structure. NEP89 quenched the two films, and PET-MAD relaxed them, and then, with every mass set to 25 u, melted the middle of the stack at 5000 K, held it at 3200 K for 4.5 ps, cooled it to 1400 K in 9 ps and then to 100 K, and relaxed it. r²SCAN at 500 eV (PAW, Γ point, dipole correction) then relaxed it for up to 12 steps, towards 0.12 eV/Å. Atoms tagged 0 stayed where the potentials put them, and those tagged 2 moved as one body. The undoped stacks' and crystalline oxides' values were calculated beforehand in the DFT code, with the same PAW files. A threshold shift is the vacuum step of a blank, which is the same stack with a layer of HfO₂, less this stack's. The blank's layer has as many cations as this one. What HSE06 adds to the blank is taken from a blank with eight. No cell was tested for whether bonds still join the silica to the hafnia.", "check_against_measurements": "At this dose the method failed its check. With La, Al and Y, mean shifts from the blank were 0.165 V off, where predicting no shift gives 0.166, though the three came out in the measured order. From the stack with no layer, which wasn't the check's zero, they were 0.05 V off. The measured values were interpolated or scaled from other doses, and the other elements and quantities are unchecked at this one. No measured shift was compared for Be. Measured with La alone, in other stacks: −55 mV for each 10¹⁴/cm² (Suarez-Segovia et al., IEEE Electron Device Letters), and −0.35 V from a cap of unknown dose (Sato et al., VLSI Symposium 2008).", "limits": "There is no silicon channel, gate metal or fixed charge, and the layer was put at the interface by hand. The potentials have no explicit long-range electrostatics. PET-MAD's energies favour large dipoles more than r²SCAN's do, so it probably exaggerates differences between layers. The slab's free faces can set its gap. The melt's height is fixed by an assumed volume for each oxide, which the added thickness mostly repeats.", "note": "This is one small glass. Its step scatters from glass to glass by 0.6 to 1.2 V, depending on the layer, so only the mean of many is a prediction. A state's shares are as the DFT code divides it among the atoms, and another division would give other shares.", "zero_of_the_shifts": "The blank only adds HfO₂ to HfO₂, which should shift nothing, yet its vacuum step lies 0.21 ± 0.05 V from that of the stack with no layer, for an unknown cause. So the zero of these shifts is unsure by about that much, and those from the blank were mostly more negative than the measured ones.", "threshold_shift_of_all_cells_V": {"mean": -0.301, "standard_error": 0.077, "cells": 127, "mean_from_the_stack_with_no_layer": -0.089}, "r2SCAN": {"vacuum_step_hafnia_less_silica_eV": -1.462, "slab_gap_eV": 4.32, "highest_filled_state_shares": {"Si": 0.0, "O": 0.95, "Hf": 0.05, "La": 0.0, "Be": 0.0}, "lowest_empty_state_shares": {"Si": 0.0, "O": 0.41, "Hf": 0.57, "La": 0.02, "Be": 0.0}, "threshold_shift_V": 0.3, "largest_force_left_eV_per_angstrom": 0.095, "dopants": {"Be": {"effective_coordination_number": 3.32, "oxygen_bond_angstrom": 1.585, "share_of_its_oxygens_on_Si": 0.57, "share_of_its_oxygens_on_Hf": 0.71}, "La": {"effective_coordination_number": 4.93, "oxygen_bond_angstrom": 2.438, "share_of_its_oxygens_on_Si": 0.33, "share_of_its_oxygens_on_Hf": 0.75}}, "Si_O_Si_bridges": 42, "oxygens_on_one_Si": 12, "O_O_bonds": 0}, "structure_from_the_learned_potentials": {"cell_angstrom": [10.5, 10.5, 28.0], "elements": "Si Si O O Si O O Si O Si Si Si O O O O Si Si O O O O Si O O O O O Si O Si O O O O O Si O Si O Si O O O O O O O O O Si O Si Si Si Si O Si O O O O O Si Si O O O O O O Si O Hf O Hf O O O O O O O O O Hf O Hf Hf O O O O O O Hf Hf O Hf Hf O O O O O O Hf Hf O Hf Hf Hf O O Hf O Hf O O Hf O Hf O O Hf Hf O Hf O O O O O O Hf O O O O Hf O Hf O O O O La Be La O O Be O", "tags": "011000010001101000101101010110100101011010111000000101110001111011010101222121111121211212211212111121122221112122212222222212112221112211221111111111111", "positions_angstrom": [[4.136, 7.156, 6.509], [6.051, 10.003, 12.615], [7.576, 2.915, 11.24], [8.192, 3.64, 8.828], [0.783, 10.255, 6.161], [3.46, 0.611, 9.193], [5.888, 6.121, 8.728], [4.009, 6.415, 11.816], [10.328, 5.417, 8.106], [1.398, 2.364, 6.655], [1.23, 7.497, 6.08], [6.365, 4.441, 14.305], [4.751, 9.8, 13.553], [1.045, 3.868, 6.231], [2.465, 3.13, 10.474], [9.166, 0.664, 9.026], [3.33, 0.616, 7.586], [4.938, 7.411, 9.125], [4.034, 5.206, 16.725], [4.761, 0.127, 7.047], [7.103, 5.778, 13.598], [6.692, 4.482, 15.877], [5.347, 4.935, 7.706], [3.18, 0.893, 11.731], [4.253, 4.158, 8.615], [7.541, 6.361, 17.462], [7.31, 9.97, 7.262], [9.04, 5.126, 11.092], [10.068, 6.38, 11.037], [4.71, 5.647, 6.39], [8.646, 3.682, 10.381], [0.608, 2.029, 8.036], [0.932, 1.259, 5.526], [0.943, 0.912, 10.495], [3.703, 7.352, 8.068], [4.241, 4.925, 11.2], [5.804, 9.42, 7.331], [4.926, 2.398, 10.456], [6.306, 7.289, 13.706], [8.168, 1.87, 6.881], [10.424, 1.603, 9.442], [9.794, 10.191, 6.758], [1.351, 2.396, 12.797], [5.501, 10.384, 11.097], [1.43, 8.338, 14.194], [0.265, 6.257, 5.637], [1.03, 7.616, 7.71], [5.348, 8.243, 6.262], [2.071, 10.156, 7.18], [5.714, 8.797, 8.834], [7.937, 3.423, 7.254], [10.063, 2.907, 10.319], [8.584, 0.428, 7.505], [1.92, 1.875, 11.383], [3.972, 3.7, 10.164], [1.362, 6.901, 13.405], [6.418, 3.913, 7.077], [10.377, 4.962, 6.544], [2.784, 7.264, 5.652], [4.396, 7.437, 10.623], [0.996, 6.162, 10.214], [2.51, 6.698, 12.315], [4.802, 4.246, 14.03], [0.256, 6.779, 8.875], [4.335, 0.874, 10.571], [4.883, 6.83, 13.091], [2.973, 2.084, 6.956], [9.549, 7.41, 9.813], [0.846, 8.879, 5.31], [10.378, 6.888, 12.549], [8.918, 4.305, 6.299], [0.83, 2.022, 14.292], [3.522, 0.32, 22.626], [10.141, 7.318, 21.162], [6.008, 2.068, 20.862], [5.918, 5.105, 17.673], [6.005, 5.568, 20.869], [6.837, 8.546, 12.756], [1.156, 0.459, 14.688], [7.44, 3.936, 18.522], [9.187, 2.024, 16.861], [1.182, 5.665, 14.393], [0.756, 9.066, 20.87], [9.86, 0.421, 19.106], [0.754, 5.569, 20.876], [3.57, 3.545, 15.419], [6.553, 1.033, 16.142], [2.228, 2.069, 22.254], [3.252, 10.395, 14.643], [8.77, 3.817, 22.631], [8.731, 2.074, 20.667], [2.058, 7.3, 18.322], [9.675, 7.35, 19.032], [3.484, 2.075, 20.67], [10.486, 9.28, 17.161], [10.141, 3.818, 21.159], [3.536, 2.269, 18.538], [3.599, 1.741, 14.517], [9.008, 5.48, 18.454], [8.281, 2.061, 18.664], [6.006, 9.067, 20.867], [9.949, 3.583, 19.06], [6.327, 7.621, 15.257], [3.482, 9.066, 20.674], [3.519, 3.818, 22.629], [8.728, 5.567, 20.674], [2.227, 5.567, 22.259], [10.246, 9.014, 15.243], [10.102, 4.846, 16.882], [8.911, 9.233, 18.522], [2.227, 9.066, 22.257], [0.572, 2.996, 17.418], [8.77, 0.321, 22.621], [8.768, 7.318, 22.632], [7.476, 9.066, 22.255], [1.478, 3.045, 15.466], [10.144, 0.318, 21.154], [6.329, 3.817, 22.68], [3.479, 5.567, 20.672], [7.478, 2.069, 22.251], [3.519, 7.317, 22.627], [4.894, 0.319, 21.156], [6.331, 0.32, 22.68], [1.079, 3.816, 22.686], [3.162, 5.759, 18.533], [7.476, 5.567, 22.257], [3.904, 9.855, 16.452], [8.096, 1.488, 14.994], [1.081, 0.319, 22.68], [1.078, 7.32, 22.69], [6.328, 7.318, 22.683], [8.906, 10.278, 14.696], [7.268, 0.355, 18.731], [4.524, 0.416, 18.891], [4.89, 3.818, 21.155], [8.73, 9.064, 20.672], [4.729, 3.934, 19.072], [7.393, 8.888, 17.22], [0.756, 2.07, 20.867], [4.891, 7.316, 21.156], [6.969, 0.808, 13.054], [5.835, 10.232, 17.335], [9.052, 7.44, 15.433], [1.808, 1.41, 17.908], [4.945, 6.698, 18.773], [9.785, 2.51, 14.301], [2.225, 9.47, 18.385], [7.543, 7.576, 16.252], [9.487, 5.188, 14.683], [2.147, 3.937, 18.27], [7.248, 3.144, 13.817], [7.122, 2.276, 12.478], [4.428, 2.553, 16.841]]}, "structure_after_r2SCAN": {"cell_angstrom": [10.5, 10.5, 28.0], "elements": "Si Si O O Si O O Si O Si Si Si O O O O Si Si O O O O Si O O O O O Si O Si O O O O O Si O Si O Si O O O O O O O O O Si O Si Si Si Si O Si O O O O O Si Si O O O O O O Si O Hf O Hf O O O O O O O O O Hf O Hf Hf O O O O O O Hf Hf O Hf Hf O O O O O O Hf Hf O Hf Hf Hf O O Hf O Hf O O Hf O Hf O O Hf Hf O Hf O O O O O O Hf O O O O Hf O Hf O O O O La Be La O O Be O", "tags": "011000010001101000101101010110100101011010111000000101110001111011010101222121111121211212211212111121122221112122212222222212112221112211221111111111111", "positions_angstrom": [[4.136, 7.156, 6.509], [5.989, 9.991, 12.586], [7.566, 2.927, 11.223], [8.192, 3.64, 8.828], [0.783, 10.255, 6.161], [3.46, 0.611, 9.193], [5.888, 6.121, 8.728], [3.933, 6.435, 11.789], [10.328, 5.417, 8.106], [1.398, 2.364, 6.655], [1.23, 7.497, 6.08], [6.236, 4.431, 14.232], [4.688, 9.803, 13.522], [1.045, 3.868, 6.231], [2.434, 3.122, 10.431], [9.166, 0.664, 9.026], [3.33, 0.616, 7.586], [4.938, 7.411, 9.125], [3.869, 5.176, 16.626], [4.761, 0.127, 7.047], [6.993, 5.767, 13.535], [6.533, 4.481, 15.804], [5.347, 4.935, 7.706], [3.138, 0.904, 11.732], [4.253, 4.158, 8.615], [7.372, 6.382, 17.384], [7.31, 9.97, 7.262], [9.034, 5.137, 11.093], [10.034, 6.412, 11.015], [4.71, 5.647, 6.39], [8.646, 3.688, 10.378], [0.608, 2.029, 8.036], [0.932, 1.259, 5.526], [0.926, 0.899, 10.482], [3.703, 7.352, 8.068], [4.155, 4.943, 11.183], [5.804, 9.42, 7.331], [4.893, 2.411, 10.487], [6.211, 7.28, 13.665], [8.168, 1.87, 6.881], [10.416, 1.605, 9.435], [9.794, 10.191, 6.758], [1.282, 2.442, 12.743], [5.449, 10.368, 11.069], [1.381, 8.413, 14.144], [0.265, 6.257, 5.637], [1.03, 7.616, 7.71], [5.348, 8.243, 6.262], [2.071, 10.156, 7.18], [5.714, 8.797, 8.834], [7.937, 3.423, 7.254], [10.06, 2.911, 10.314], [8.584, 0.428, 7.505], [1.885, 1.886, 11.359], [3.939, 3.706, 10.157], [1.304, 6.97, 13.366], [6.418, 3.913, 7.077], [10.377, 4.962, 6.544], [2.784, 7.264, 5.652], [4.379, 7.447, 10.613], [0.971, 6.163, 10.219], [2.438, 6.773, 12.262], [4.68, 4.204, 13.936], [0.256, 6.779, 8.875], [4.301, 0.883, 10.577], [4.778, 6.828, 13.085], [2.973, 2.084, 6.956], [9.532, 7.422, 9.78], [0.846, 8.879, 5.31], [10.319, 6.971, 12.512], [8.918, 4.305, 6.299], [0.711, 2.031, 14.21], [3.296, 0.336, 22.524], [9.915, 7.334, 21.061], [5.782, 2.084, 20.76], [5.749, 5.124, 17.586], [5.779, 5.583, 20.768], [6.76, 8.529, 12.717], [1.004, 0.465, 14.58], [7.258, 3.956, 18.434], [9.017, 2.043, 16.761], [1.102, 5.735, 14.348], [0.53, 9.082, 20.768], [9.636, 0.463, 18.998], [0.528, 5.585, 20.774], [3.442, 3.506, 15.325], [6.416, 1.031, 16.046], [2.002, 2.085, 22.152], [3.098, 10.332, 14.526], [8.544, 3.833, 22.529], [8.505, 2.089, 20.565], [1.874, 7.287, 18.188], [9.482, 7.364, 18.934], [3.258, 2.091, 20.568], [10.328, 9.296, 17.077], [9.915, 3.834, 21.058], [3.357, 2.277, 18.442], [3.423, 1.692, 14.469], [8.834, 5.488, 18.354], [8.079, 2.072, 18.565], [5.78, 9.083, 20.765], [9.761, 3.579, 18.96], [6.198, 7.604, 15.212], [3.256, 9.082, 20.572], [3.293, 3.833, 22.527], [8.502, 5.583, 20.572], [2.001, 5.583, 22.157], [10.116, 9.023, 15.167], [9.924, 4.84, 16.785], [8.74, 9.246, 18.422], [2.001, 9.082, 22.156], [0.399, 2.982, 17.337], [8.544, 0.336, 22.519], [8.542, 7.334, 22.531], [7.25, 9.082, 22.153], [1.332, 3.052, 15.392], [9.918, 0.334, 21.052], [6.103, 3.832, 22.578], [3.253, 5.583, 20.571], [7.252, 2.085, 22.149], [3.292, 7.333, 22.526], [4.668, 0.334, 21.054], [6.105, 0.336, 22.578], [0.853, 3.832, 22.584], [2.98, 5.752, 18.414], [7.25, 5.582, 22.156], [3.726, 9.841, 16.348], [7.976, 1.495, 14.925], [0.855, 0.335, 22.579], [0.852, 7.336, 22.588], [6.102, 7.334, 22.581], [8.766, 10.272, 14.653], [7.05, 0.383, 18.641], [4.325, 0.418, 18.796], [4.664, 3.833, 21.053], [8.504, 9.08, 20.57], [4.529, 3.953, 18.977], [7.236, 8.908, 17.133], [0.53, 2.086, 20.765], [4.665, 7.332, 21.055], [6.9, 0.805, 12.993], [5.664, 10.253, 17.234], [8.931, 7.444, 15.359], [1.634, 1.406, 17.811], [4.748, 6.71, 18.67], [9.662, 2.506, 14.192], [2.09, 9.465, 18.262], [7.411, 7.581, 16.188], [9.401, 5.198, 14.579], [1.968, 3.927, 18.187], [7.126, 3.14, 13.758], [7.057, 2.273, 12.43], [4.291, 2.533, 16.765]]}, "run_times": ["melt and quench of 2 cells with the learned potential PET-MAD, 64 runs (153 atoms): 1,815 to 4,744 s each on 4 vCPUs (AMD EPYC, Intel Xeon).", "r²SCAN relaxation, 127 runs (153 atoms): 96 to 649 s each on 16 vCPUs (AMD EPYC, Intel Xeon).", "HSE06 single point, 4 runs (153 atoms): 370 to 755 s each on 16 vCPUs (AMD EPYC, Intel Xeon)."]}